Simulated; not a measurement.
{"formula": "Co3Al2B2", "space_group": "Cmmm", "property": "surface energy and work function", "of": {"face": "(1 1 0)", "termination": "Al, with B at 0.40 Å beneath it as cut"}, "method": {"name": "r²SCAN on a slab", "program": "dft", "known_error": "In our r²SCAN tests on four faces of Fe and Ni, work functions were 0.25 to 1.0 eV too low, and Fe's mean surface energy matched measurement; other magnets' are untested."}, "notes": ["Those differ slightly, which adds to the error of any difference between the runs, and can by itself fail a check.", "The slab was started in the crystal's magnetic order, and no other was tried at the face.", "The surface stress is rough: in our test on one face of a metal, it went from 0.8 to 1.9 N/m with the mesh and the thickness.", "The moments are sizes, for each element's outermost atoms, however deep those lie. Each is within a sphere whose radius is about 0.4 of its atom's shortest bond, so a change in that bond at the face changes the value by that alone.", "The cut breaks 34.5 Co–Al (2.44 to 2.61 Å), 17.2 Co–B (2.13 Å), 12.9 Al–Al (2.72 to 2.96 Å), 4.3 B–B (1.76 Å) and 4.3 Co–Co (2.69 Å) bonds per nm², for the two new faces together.", "The slab is bare and stoichiometric. A learned potential (PET-OMat) chose its cut and starting positions, from which r²SCAN relaxed it. A reconstruction may have been missed, and no other thickness was tried.", "The remaining notes are on the crystal's structure and ground state.", "r²SCAN puts the magnetic metals Cr, Fe and Co too low in energy beside many of their compounds, so one that has been made can seem unstable, most of all where that element is among its competing phases.", "r²SCAN can give a metal moments that are too large, or that the real one lacks, and can choose the wrong order."], "values": {"surface_energy_J_per_m2": 2.73, "work_function_eV": 4.9, "tensile_surface_stress_averaged_over_directions_N_per_m": -0.5, "outer_atoms_move_out_from_slab_middle_A": {"Al": -0.08}, "moment_within_spheres_of_topmost_atoms_μB": {"Co": 1.08}, "their_moment_within_spheres_in_the_crystal_μB": {"Co": 0.78}}, "structure": {"cell": {"a": 2.96, "b": 16.533, "c": 2.763}, "sites": [["Co", "2a", 0, 0, 0], ["Co", "4i", 0, 0.1819, 0], ["Al", "4j", 0, 0.4176, 0.5], ["B", "4j", 0, 0.279, 0.5]], "relaxed_in": "r²SCAN", "starting_structure": "a calculated one, made by putting other elements into a structure from the Materials Project or the Crystallography Open Database and relaxing it with the learned potential PET-OMat", "slab": {"atoms": 28, "thickness_A": 11.7, "surface_cell": {"a": 2.76, "b": 8.4, "gamma": 90.0}}}, "ground_state": {"method": "r²SCAN", "program": "dft", "energy_above_hull_meV_per_atom": 46, "magnetic_order": "ferromagnetic"}, "notes_on_the_results": {"notes": ["Another cut of this face gives 2.63 J/m²."]}, "run_times": {"this_property": ["The learned potential PET-OMat, first guess at the structure, which DFT may not use (7 atoms): 15 s on 4 vCPUs (AMD EPYC).", "The learned potential PET-OMat, screening and relaxations of candidate slabs, 3 runs (at most 96 atoms): from 29 s (1 face) to 3.9 min (14 faces) on 16 vCPUs (AMD EPYC), summing to 5.3 min.", "r²SCAN relaxation in a fixed cell (42 atoms, 52 k-points, spin-polarised, cell with vacuum, 6 steps): 2.0 min on 16 vCPUs (AMD EPYC).", "r²SCAN relaxation in a fixed cell (14 atoms, 182 k-points, spin-polarised, cell with vacuum, 5 steps): 58 s on 4 vCPUs (Intel Xeon 6975P-C).", "r²SCAN single point (42 atoms, 95 k-points, spin-polarised, cell with vacuum): 2.2 min on 16 vCPUs (AMD EPYC).", "r²SCAN single point, 2 runs (spin-polarised): 43 s (7 atoms, 3,040 k-points) and 80 s (14 atoms, 380 k-points, cell with vacuum) on 4 vCPUs (Intel Xeon 6975P-C).", "r²SCAN single point (7 atoms, 3,230 k-points, spin-polarised): 13 min on 4 vCPUs (AMD EPYC).", "r²SCAN relaxation in a fixed cell, 2 runs (spin-polarised, cell with vacuum): 1.9 min (56 atoms, 42 k-points, 6 steps) and 1.9 min (28 atoms, 70 k-points, 10 steps) on 16 vCPUs.", "r²SCAN single point, 4 runs (spin-polarised): from 28 s (7 atoms, 3,220 k-points) to 3.1 min (56 atoms, 80 k-points, cell with vacuum) on 16 vCPUs (AMD EPYC), summing to 5.3 min.", "Together these used 6.0 vCPU-hours.", "These runs were for 4 cuts of its faces together."]}}